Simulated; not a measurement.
{"formula": "Na2NiPuO6", "space_group": "P2_1/c", "property": "electric field gradients and quadrupole couplings", "method": {"name": "r²SCAN+U (U = 2.4 eV on Ni and 1 eV on Pu)", "program": "our DFT code", "known_error": "In our tests on 74 crystals, none a known magnet or with a U, 83 quadrupole couplings lay typically 10% from the measured ones, but small ones can be far off, and in four salts with nearly degenerate d orbitals Fe's Mössbauer splittings were mostly 1.6 to 3 times too large."}, "notes": ["The gradients are for atoms at rest. Vzz is the tensor's principal value of largest size. A coupling is the size of eQVzz/h, for the isotope's tabulated quadrupole moment Q (Stone, IAEA, INDC(NDS)-0833, 2021). A site's number counts its element's sites in the structure's order.", "Spin–orbit coupling is left out, which can move the gradients at and beside Pu. In our tests it moved some heavy elements' by next to nothing, and Bi's in Bi₂Se₃ by over half.", "The gradient at Ni is less sure than the known error says. In our repeats of gradients over 0.3 × 10²¹ V/m² that passed our other checks, our DFT code's and VASP's sizes differed by over a quarter at 17 of 48 sites of Ni and 12 of 44 of Ir, against 4% of all others.", "The gradients are those of the magnetic state, whose order, uneven filling of the orbitals or slight distortion can give a site a gradient or an asymmetry that the structure's symmetry forbids. Where it makes a site's atoms differ, the largest is given. An NQR line leaves out the hyperfine field of that order, which would split it.", "The remaining notes are on the crystal's structure and ground state.", "In our tests on oxides, the gap in r²SCAN with a U missed measured ones by 0.5 eV on average, and was about as often too wide as too narrow.", "r²SCAN+U can choose the wrong magnetic order, or give one to a crystal that really has none."], "caution": "The crystal's structure or ground state is in some doubt; see the notes after the results.", "structure": {"cell": {"a": 5.493, "b": 5.463, "c": 9.414, "beta": 125.81}, "sites": [["Na", "4e", 0.2417, 0.0329, 0.7456], ["Ni", "2a", 0, 0, 0], ["Pu", "2d", 0.5, 0, 0.5], ["O", "4e", 0.1596, 0.2214, 0.4583], ["O", "4e", 0.2567, 0.7221, 0.4563], ["O", "4e", 0.3205, 0.0237, 0.241]], "relaxed_in": "r²SCAN+U (U = 2.4 eV on Ni and 1 eV on Pu)", "starting_structure": "a calculated one from the Alexandria database"}, "values": {"sites": {"Na": {"Vzz_1e21_V_per_m2": -0.73, "asymmetry": 0.15, "Vzz_axis": "at 37° to its shortest bond (to O)", "isotope": "23Na", "quadrupole_coupling_size_MHz": 1.84, "highest_NQR_line_MHz": 0.923}, "Ni": {"Vzz_1e21_V_per_m2": -1.86, "asymmetry": 0.43, "isotope": "61Ni", "quadrupole_coupling_size_MHz": 7.3, "highest_NQR_line_MHz": 3.76}, "Pu": {"Vzz_1e21_V_per_m2": null}, "O1": {"Vzz_1e21_V_per_m2": 9.57, "asymmetry": 0.14, "isotope": "17O", "quadrupole_coupling_size_MHz": 5.93, "highest_NQR_line_MHz": 1.77}, "O2": {"Vzz_1e21_V_per_m2": 7.08, "asymmetry": 0.03, "isotope": "17O", "quadrupole_coupling_size_MHz": 4.38, "highest_NQR_line_MHz": 1.31}, "O3": {"Vzz_1e21_V_per_m2": 9.28, "asymmetry": 0.3, "isotope": "17O", "quadrupole_coupling_size_MHz": 5.74, "highest_NQR_line_MHz": 1.69}}}, "ground_state": {"method": "r²SCAN+U", "program": "our DFT code", "energy_above_hull_meV_per_atom": 104, "magnetic_order": "ferromagnetic"}, "notes_on_the_results": {"notes": ["In 10²¹ V/m², Vzz comes out as +47.9 (asymmetry 0.18) at Pu. That isn't given as a value, since the f shell may be partly filled, and this calculation can't be relied on for which of its orbitals are filled.", "Among the atoms of Na, Vzz lies along 2 different directions.", "The remaining notes are on the crystal's structure and ground state.", "The ground state's moments on plutonium are the spins alone, without the orbital moments that spin–orbit coupling brings. The real moments on plutonium, and their order, may be quite different, or they may vanish.", "The electrons with a U may settle in several states, and this is the lowest that a search found in this cell."]}, "run_times": {"this_property": ["Our DFT code, r²SCAN+U single point with electric field gradients (20 atoms, 200 k-points, spin-polarised): 70 s on 16 vCPUs (Intel Xeon)."]}}